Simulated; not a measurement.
{"formula": "Ag3CuIn4Te8", "space_group": "P-4", "property": "Seebeck coefficient against doping and temperature", "of": {"carriers": "holes"}, "method": {"name": "Boltzmann equation at a constant relaxation time, on r²SCAN's bands with spin–orbit coupling and without rVV10", "program": "The DFT code and BoltzTraP2 26.3.1", "known_error": "In our tests on 18 doped crystals with gaps under 1 eV in r²SCAN, it missed 76 measured coefficients by 24 μV/K in the median, and nine in ten by under 100. Our checks add no k-points between the lines that a note describes, so a value can occasionally be off by several times what they show, above all where many bands cross near an edge, as in a supercell."}, "notes": ["The undoped values hang on the gap, and the coefficient above all on the assumption that electrons and holes have the same relaxation time. At 300 K they hold only for a perfect crystal, since a real one's defects can outnumber so few carriers.", "Each mass is that of one parabolic band with as many holes and the same conductivity or Seebeck coefficient. Those are of the holes alone, and count the undoped crystal's own among them.", "The values without an axis are for grains of all orientations side by side.", "While one sign of carrier conducts, the coefficient depends on how the relaxation time changes with energy, and not on its length. The second set of values has scattering in proportion to the density of states, which in doped crystals missed measurements by more, nearly always falling short, and sometimes had the wrong sign.", "The highest power factor is sought among the dopings of 10¹⁷ to 10²¹ per cm³ that give the coefficient the carriers' own sign, and leave the Fermi level within 0.5 eV of the gap.", "Doping only moves the Fermi level in the static crystal's bands, which is crude at 10²¹ per cm³. Phonon drag and polarons are left out, and whether the crystal can be so doped or so heated isn't calculated.", "The remaining notes are on the crystal's structure and ground state.", "The ground state's two gaps alone don't show whether spin–orbit coupling has inverted the bands.", "r²SCAN+rVV10 puts Cu's and Ag's filled d levels too high, so such a compound's gap is typically 0.6 to 1.1 eV too narrow, and can close.", "With spin–orbit coupling a gap in r²SCAN+rVV10 is usually too narrow, unless the bands are inverted, so it needn't be nearer the real one than the gap without."], "caution": "Some of these results are doubtful; see the notes after them.", "structure": {"cell": {"a": 6.39, "c": 12.734}, "sites": [["Ag", "1a", 0, 0, 0], ["Ag", "2g", 0, 0.5, 0.2578], ["Cu", "1d", 0.5, 0.5, 0.5], ["In", "1b", 0, 0, 0.5], ["In", "1c", 0.5, 0.5, 0], ["In", "2g", 0, 0.5, 0.7464], ["Te", "4h", 0.2424, 0.2506, 0.1276], ["Te", "4h", 0.2641, 0.7336, 0.3834]], "relaxed_in": "r²SCAN+rVV10", "starting_structure": "a calculated one from the Materials Project"}, "values": {"net_doping_per_cm3": [1e+18, 1e+19, 1e+20, 1e+21], "seebeck_coefficient_microvolt_per_K": {"300 K": [452, 260, 101, 29], "600 K": [258, 350, 172, 60], "900 K": [-100, 293, 223, 87]}, "seebeck_coefficient_with_scattering_by_density_of_states_microvolt_per_K": {"300 K": [376, 198, 59, 2], "600 K": [-343, 146, 111, 7], "900 K": [-197, -238, 108, 18]}, "seebeck_coefficient_by_axis_microvolt_per_K": {"a": {"300 K": [455, 262, 101, 31], "600 K": [259, 352, 175, 62], "900 K": [-98, 298, 228, 89]}, "c": {"300 K": [448, 258, 101, 23], "600 K": [254, 346, 166, 55], "900 K": [-102, 283, 213, 83]}}, "conductivity_over_relaxation_time_1e18_per_ohm_m_s": {"300 K": [0.054, 0.53, 5.0, 30], "600 K": [0.072, 0.48, 4.6, 30], "900 K": [0.41, 0.51, 4.1, 29]}, "conductivity_over_relaxation_time_by_axis_1e18_per_ohm_m_s": {"a": {"300 K": [0.053, 0.53, 5.0, 34], "600 K": [0.072, 0.49, 4.6, 33], "900 K": [0.41, 0.52, 4.2, 31]}, "c": {"300 K": [0.055, 0.53, 5.0, 21], "600 K": [0.071, 0.48, 4.5, 24], "900 K": [0.4, 0.49, 3.9, 24]}}, "undoped_seebeck_coefficient_microvolt_per_K": {"300 K": -459, "600 K": -222, "900 K": -151}, "undoped_seebeck_coefficient_with_scattering_by_density_of_states_microvolt_per_K": {"300 K": -560, "600 K": -268, "900 K": -177}, "undoped_seebeck_coefficient_by_axis_microvolt_per_K": {"a": {"300 K": -461, "600 K": -223, "900 K": -151}, "c": {"300 K": -455, "600 K": -222, "900 K": -152}}, "undoped_conductivity_over_relaxation_time_1e18_per_ohm_m_s": {"300 K": 0.0013, "600 K": 0.096, "900 K": 0.48}, "undoped_conductivity_over_relaxation_time_by_axis_1e18_per_ohm_m_s": {"a": {"300 K": 0.0013, "600 K": 0.096, "900 K": 0.48}, "c": {"300 K": 0.0013, "600 K": 0.095, "900 K": 0.47}}, "undoped_carriers_of_each_sign_per_cm3": {"300 K": 2500000000000000.0, "600 K": 2.4e+17, "900 K": 1.6e+18}, "fermi_level_below_the_valence_band_top_eV": {"300 K": [-0.06, 0.0, 0.1, 0.37], "600 K": [-0.19, -0.07, 0.07, 0.35], "900 K": [-0.29, -0.17, 0.03, 0.33]}, "conductivity_mass_in_electron_masses": {"300 K": [0.53, 0.53, 0.57, 0.95], "600 K": [0.58, 0.58, 0.62, 0.93], "900 K": [0.66, 0.66, 0.69, 0.97]}, "seebeck_mass_in_electron_masses": {"300 K": [0.73, 0.74, 0.78, 0.97], "600 K": [0.78, 0.79, 0.81, 1.0], "900 K": [0.83, 0.83, 0.85, 1.0]}, "highest_power_factor_over_relaxation_time_1e10_W_per_m_K2_s": {"300 K": 5.2, "600 K": 14, "900 K": 24}, "doping_at_that_power_factor_per_cm3": {"300 K": 6e+19, "600 K": 2e+20, "900 K": 3e+20}, "seebeck_coefficient_at_that_power_factor_microvolt_per_K": {"300 K": 129, "600 K": 141, "900 K": 142}, "gap_of_these_bands_eV": 0.34}, "ground_state": {"method": "r²SCAN+rVV10", "program": "dft", "energy_above_hull_meV_per_atom": 5, "magnetic_order": "none"}, "notes_on_the_results": {"notes": ["The undoped crystal's own electrons and holes change the coefficient by 10 μV/K or more up to 10¹⁸ per cm³ at 600 K and up to 10¹⁹ at 900 K, and the second set's often at heavier doping and lower temperature too. Those values, of which some even have their sign reversed, hang on the gap, and on giving electrons and holes the same relaxation time. r²SCAN usually makes a gap too narrow. HSE06 gives these bands a gap of 0.77 eV.", "The bands have a gap of 0.34 eV, against a gap of 0.53 eV without spin–orbit coupling.", "The sums count the calculated bands' states within 1.2 eV of the band edges, with BoltzTraP2's limit on the Fermi function's argument (fd._FD_XMAX) set to 60. For the second set, our script finds the mean squared velocity at each energy in bins of 0.005 meV, on up to eight randomly shifted k-meshes.", "BoltzTraP2 interpolated the bands from 464 k-points that symmetry leaves distinct, and misses further points near the edges by about 1 meV. The crystal's lattice planes lie up to 12.7 Å apart, so each k-point near a band edge was put on a line of 16 across the zone, at right angles to those planes. As a check, the sums were repeated with lines of half as many, and with a Fourier series that is smoother from one line to the next, each time with other random shifts. That changes the given tables of Seebeck coefficients and conductivities by 5% or less, with a coefficient's size taken as at least 86 μV/K and at most 500."]}, "run_times": {"this_property": ["r²SCAN single point, 2 runs (16 atoms): 14 s (16 k-points) and 37 s (64 k-points) on 4 vCPUs (AMD EPYC).", "r²SCAN single point with band energies (16 atoms, 64 k-points, bands at 54 k-points): 29 s on 16 vCPUs (AMD EPYC).", "r²SCAN single point with band energies (16 atoms, 64 k-points, bands at 3 k-points): 37 s on 4 vCPUs (AMD EPYC).", "r²SCAN+SOC single point with band energies, 4 runs (16 atoms, 75 k-points): from 49 s (bands at 16 k-points) to 1.7 min (bands at 65 k-points) on 16 vCPUs (AMD EPYC), summing to 5.0 min.", "r²SCAN+SOC single point with band energies, 3 runs (16 atoms, 75 k-points): from 6.4 min (bands at 117 k-points) to 7.5 min (bands at 116 k-points) on 16 vCPUs (Intel Xeon), summing to 21 min.", "BoltzTraP2, band interpolation and Boltzmann transport, 3 runs (16 atoms, 24 bands): from 20 s to 28 s (both of those: 464 irreducible k-points) on 4 vCPUs (AMD EPYC), summing to 73 s.", "Together these used 7.3 vCPU-hours."]}}